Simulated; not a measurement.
{"material": "amorphous Be₀.₇Mg₀.₃O₀.₇₃N₀.₁₈ on InAs", "family": "amorphous insulators on silicon, germanium and other cubic channels", "design": {"channel": "InAs", "host": "Be", "guest": "Mg", "share": 0.3, "nitrogen": 0.2}, "what": "one periodic stack of amorphous Be₀.₇Mg₀.₃O₀.₇₃N₀.₁₈ and InAs(001), with two interfaces", "formula": "Be84In48Mg36As40N24O96", "method": "A stack is periodic, with two abrupt interfaces on InAs(001), and has no native oxide, interlayer, hydrogen or fixed charge. Both of the channel's faces end in In. The insulator has just enough extra anions to take the electrons of the faces' cut bonds. The insulator was melted and quenched between the faces by the learned potential PET-MAD, with every mass set to 25 u, under restraints that keep the channel whole, its back bonds free of anions, the anions apart and the film unpolarised. Then r²SCAN relaxed it for up to about eight steps at one k-point, with the channel's inner planes held, and lined up the two sides by the potentials at their atoms. The insulator's edges are medians over 6 cells of the glass alone, which PET-MAD quenched and r²SCAN relaxed. They are from PBE0 with 1/ε∞ of exact exchange, in one snapshot of PET-MAD's zero-point and 300 K vibrations. The channel's edges are HSE06's at r²SCAN's lattice, with the valence edge raised as spin–orbit coupling raises r²SCAN's. The code is our DFT code, but for the channel's lattice and spin–orbit shift and the glass's ε∞, which are VASP's.", "check_against_measurements": {"summary": "This method failed its check, against internal photoemission from one group on 12 channels and photoemission from seven groups on silicon. Between channels, a change in the insulator's conduction edge over the channel's valence edge was 0.68 eV off (root mean square), where 0.5 was allowed and predicting no change gives 0.70. A change of insulator was 0.69 eV off for electrons, against 0.64, and 0.87 for holes, against 0.92. Without silica, both were about twice as far off as predicting no change. Against internal photoemission, the conduction edges of insulators other than silica lay 0.5 eV too low on silicon, on average, and 0.5 eV too high on germanium. Barriers for holes were 0.7 eV too high on average, and Al₂O₃'s and HfO₂'s on silicon 0.9 to 2.3 eV too high. Nine of the alloy channels weren't compared, SiGe among them. The channel's gap, which the barrier for electrons subtracts, is unchecked, as are the density, the permittivity and the bonds.", "properties": {}}, "caveats": ["The potential feels no long-range field, and it sets where the ions near the interface end up, and so the interface's dipole. Melting eight pairs again in r²SCAN moved their mean barriers by up to 0.7 eV, and the standard errors leave that out.", "A stack has a gap if r²SCAN gives it over 0.3 eV at its one k-point. The others are averaged in, and the mean is unsound if they are the majority.", "By our own rule, a cell is partly crystallised if its cations' strongest Bragg peak is over half a perfect crystal's. Glassy ones have 0.15 to 0.4 of it, and some lie between.", "The hybrid's gaps of these glasses can miss those of real films by about 2 eV either way. Silica's is 9.9 eV against a measured 8.9 (Afanas'ev and Stesmans, 2000)."], "this_stack": {"electron_barrier_ev": 3.861, "hole_barrier_ev": 1.728, "r2scan_gap_at_one_k_point_ev": 0.868}, "mean_of_all_stacks": {"electron_barrier_ev": 3.665, "hole_barrier_ev": 1.927, "percent_with_a_gap": 80.0}, "partly_crystallised": false, "strongest_bragg_peak_of_the_cations": 0.106, "mean_atom_of_the_channel_faces": {"bonds_to_insulator_anions": 2.062, "bonds_to_insulator_cations": 0.625, "bonds_along_the_face": 0.0, "share_with_under_four_bonds": 0.125}, "largest_force_left_ev_angstrom": 0.087, "quench_ps": 14.7, "structure_from_learned_potential": {"lattice_angstrom": [[12.219, 0.0, 0.0], [0.0, 12.219, 0.0], [0.0, 0.0, 32.992]], "sites_fractional": [["In", 0.0146, 0.0555, 0.4591], ["In", 0.2864, 0.3278, 0.4597], ["In", 0.0156, 0.4929, 0.4559], ["In", 0.2968, 0.7771, 0.4716], ["In", 0.5055, 0.9803, 0.4769], ["In", 0.77, 0.3085, 0.4801], ["In", 0.5203, 0.5171, 0.4487], ["In", 0.7391, 0.7259, 0.453], ["As", 0.1398, 0.3865, 0.4069], ["As", 0.3802, 0.1337, 0.4281], ["As", 0.1345, 0.8871, 0.4274], ["As", 0.3843, 0.6522, 0.4127], ["As", 0.6486, 0.3755, 0.4155], ["As", 0.8669, 0.1531, 0.4174], ["As", 0.6338, 0.8893, 0.4199], ["As", 0.8835, 0.6187, 0.4118], ["In", 0.0018, 0.2508, 0.3679], ["In", 0.2585, 0.0115, 0.375], ["In", 0.0108, 0.7607, 0.3721], ["In", 0.2662, 0.5195, 0.3666], ["In", 0.5032, 0.2467, 0.3739], ["In", 0.7614, 0.0127, 0.3707], ["In", 0.5141, 0.7674, 0.3682], ["In", 0.7542, 0.5018, 0.3664], ["As", 0.125, 0.125, 0.3241], ["As", 0.375, 0.375, 0.3241], ["As", 0.125, 0.625, 0.3241], ["As", 0.375, 0.875, 0.3241], ["As", 0.625, 0.125, 0.3241], ["As", 0.875, 0.375, 0.3241], ["As", 0.625, 0.625, 0.3241], ["As", 0.875, 0.875, 0.3241], ["In", 0.0, 0.0, 0.2778], ["In", 0.25, 0.25, 0.2778], ["In", 0.0, 0.5, 0.2778], ["In", 0.25, 0.75, 0.2778], ["In", 0.5, 0.0, 0.2778], ["In", 0.75, 0.25, 0.2778], ["In", 0.5, 0.5, 0.2778], ["In", 0.75, 0.75, 0.2778], ["As", 0.125, 0.375, 0.2315], ["As", 0.375, 0.125, 0.2315], ["As", 0.125, 0.875, 0.2315], ["As", 0.375, 0.625, 0.2315], ["As", 0.625, 0.375, 0.2315], ["As", 0.875, 0.125, 0.2315], ["As", 0.625, 0.875, 0.2315], ["As", 0.875, 0.625, 0.2315], ["In", 0.0, 0.25, 0.1852], ["In", 0.25, 0.0, 0.1852], ["In", 0.0, 0.75, 0.1852], ["In", 0.25, 0.5, 0.1852], ["In", 0.5, 0.25, 0.1852], ["In", 0.75, 0.0, 0.1852], ["In", 0.5, 0.75, 0.1852], ["In", 0.75, 0.5, 0.1852], ["As", 0.125, 0.125, 0.1389], ["As", 0.375, 0.375, 0.1389], ["As", 0.125, 0.625, 0.1389], ["As", 0.375, 0.875, 0.1389], ["As", 0.625, 0.125, 0.1389], ["As", 0.875, 0.375, 0.1389], ["As", 0.625, 0.625, 0.1389], ["As", 0.875, 0.875, 0.1389], ["In", 0.0046, 0.0009, 0.0903], ["In", 0.2525, 0.248, 0.0927], ["In", 0.0003, 0.4981, 0.0947], ["In", 0.2506, 0.7489, 0.0922], ["In", 0.494, 0.0062, 0.0927], ["In", 0.7479, 0.2537, 0.0906], ["In", 0.5009, 0.5, 0.0901], ["In", 0.7498, 0.7471, 0.0947], ["As", 0.1214, 0.3703, 0.0472], ["As", 0.3757, 0.1346, 0.0404], ["As", 0.144, 0.8822, 0.0441], ["As", 0.3615, 0.6141, 0.0409], ["As", 0.6275, 0.3831, 0.0379], ["As", 0.8717, 0.1278, 0.0441], ["As", 0.6123, 0.8667, 0.0506], ["As", 0.8716, 0.6175, 0.0505], ["In", 0.989, 0.2635, 0.9986], ["In", 0.2515, 0.0214, 0.9892], ["In", 0.9914, 0.7577, 0.0108], ["In", 0.2042, 0.5098, 0.9955], ["In", 0.4838, 0.2739, 0.9923], ["In", 0.7611, 0.9678, 0.0079], ["In", 0.4745, 0.7642, 0.0035], ["In", 0.7723, 0.499, 0.9934], ["O", 0.5301, 0.9648, 0.8961], ["Be", 0.2425, 0.8596, 0.6218], ["Be", 0.6428, 0.4821, 0.6242], ["N", 0.3729, 0.0133, 0.5857], ["Be", 0.9612, 0.6048, 0.679], ["N", 0.9648, 0.0327, 0.6365], ["Be", 0.5623, 0.4042, 0.8301], ["O", 0.0445, 0.6903, 0.8062], ["O", 0.1824, 0.3092, 0.8805], ["O", 0.7731, 0.0323, 0.7871], ["N", 0.4046, 0.4382, 0.4873], ["Be", 0.0483, 0.2792, 0.5016], ["O", 0.1449, 0.4435, 0.9385], ["O", 0.5871, 0.0955, 0.8196], ["N", 0.3711, 0.2389, 0.6255], ["O", 0.5863, 0.4396, 0.5809], ["O", 0.5657, 0.1977, 0.9411], ["O", 0.8182, 0.614, 0.949], ["Mg", 0.5324, 0.2141, 0.7487], ["Mg", 0.8582, 0.4027, 0.6411], ["Be", 0.0096, 0.9461, 0.7844], ["Be", 0.3587, 0.5415, 0.5145], ["O", 0.0415, 0.6085, 0.5017], ["O", 0.4201, 0.3642, 0.9448], ["O", 0.7832, 0.1721, 0.9303], ["O", 0.1309, 0.1012, 0.8865], ["Be", 0.4344, 0.542, 0.8695], ["O", 0.1216, 0.8757, 0.7829], ["Be", 0.3589, 0.9024, 0.5587], ["Be", 0.6603, 0.0924, 0.775], ["N", 0.9044, 0.8926, 0.7565], ["N", 0.4772, 0.673, 0.8799], ["O", 0.096, 0.6364, 0.9756], ["O", 0.3536, 0.667, 0.6419], ["Be", 0.6566, 0.3605, 0.5509], ["O", 0.3367, 0.8671, 0.8801], ["Be", 0.0273, 0.0337, 0.8718], ["Be", 0.8183, 0.855, 0.7209], ["O", 0.4284, 0.6591, 0.7671], ["Be", 0.7495, 0.763, 0.8665], ["O", 0.1981, 0.0701, 0.6354], ["Be", 0.4869, 0.1764, 0.8312], ["N", 0.8202, 0.854, 0.6718], ["O", 0.6222, 0.8096, 0.6372], ["Mg", 0.7266, 0.5886, 0.5332], ["Be", 0.5303, 0.5627, 0.5818], ["O", 0.6106, 0.6663, 0.5668], ["Be", 0.6339, 0.7888, 0.7904], ["O", 0.5363, 0.5668, 0.6321], ["Be", 0.3959, 0.2101, 0.6736], ["O", 0.3454, 0.0165, 0.9358], ["Be", 0.7008, 0.7718, 0.6752], ["Mg", 0.512, 0.7117, 0.5233], ["O", 0.4832, 0.2957, 0.7007], ["O", 0.9398, 0.6534, 0.6343], ["O", 0.8835, 0.1679, 0.5851], ["O", 0.7751, 0.003, 0.8687], ["O", 0.2596, 0.5995, 0.7151], ["Mg", 0.6124, 0.9495, 0.8418], ["N", 0.0549, 0.6791, 0.7015], ["Be", 0.0435, 0.5586, 0.8007], ["Be", 0.6022, 0.3028, 0.6779], ["Mg", 0.3026, 0.0107, 0.6895], ["N", 0.73, 0.6134, 0.8664], ["O", 0.3025, 0.8664, 0.6623], ["O", 0.8978, 0.9847, 0.5502], ["Be", 0.4674, 0.7834, 0.7574], ["Mg", 0.7578, 0.5436, 0.8024], ["O", 0.7173, 0.4044, 0.9104], ["Mg", 0.924, 0.6716, 0.8444], ["Be", 0.3723, 0.7275, 0.9117], ["Be", 0.2128, 0.3953, 0.8435], ["Be", 0.7134, 0.3529, 0.7795], ["O", 0.0683, 0.0655, 0.7634], ["Mg", 0.8523, 0.8336, 0.5477], ["Be", 0.133, 0.7868, 0.8184], ["Be", 0.5955, 0.6101, 0.8718], ["Be", 0.5902, 0.5536, 0.6798], ["O", 0.2765, 0.1894, 0.6965], ["O", 0.7019, 0.4008, 0.8257], ["O", 0.3492, 0.4449, 0.6599], ["Be", 0.7826, 0.8859, 0.7824], ["Be", 0.0464, 0.1042, 0.808], ["O", 0.9155, 0.524, 0.8144], ["O", 0.5494, 0.0929, 0.5196], ["Be", 0.0854, 0.0237, 0.6208], ["O", 0.1221, 0.8148, 0.6263], ["Be", 0.8856, 0.1306, 0.5366], ["Mg", 0.0342, 0.5664, 0.5989], ["O", 0.1027, 0.265, 0.6493], ["Be", 0.3799, 0.6019, 0.729], ["Be", 0.1209, 0.5639, 0.7198], ["N", 0.8717, 0.5083, 0.6882], ["N", 0.0069, 0.2862, 0.727], ["Mg", 0.8478, 0.3168, 0.9216], ["O", 0.8363, 0.1893, 0.8517], ["O", 0.1626, 0.3344, 0.505], ["Be", 0.861, 0.0222, 0.7515], ["Be", 0.9426, 0.2616, 0.849], ["O", 0.408, 0.1789, 0.7852], ["O", 0.1347, 0.4512, 0.6886], ["Be", 0.7522, 0.4577, 0.7057], ["Mg", 0.4418, 0.0003, 0.7693], ["Be", 0.4142, 0.9109, 0.9172], ["N", 0.415, 0.855, 0.5116], ["O", 0.2411, 0.6967, 0.9121], ["N", 0.4494, 0.7961, 0.9442], ["Be", 0.821, 0.5832, 0.9028], ["N", 0.6875, 0.6475, 0.692], ["Mg", 0.3072, 0.6611, 0.585], ["Be", 0.6286, 0.9286, 0.9222], ["O", 0.6466, 0.2387, 0.5763], ["Be", 0.8758, 0.9231, 0.8609], ["Be", 0.2594, 0.4711, 0.6974], ["O", 0.3858, 0.1321, 0.8591], ["O", 0.5557, 0.4853, 0.8708], ["Be", 0.9789, 0.4744, 0.8573], ["N", 0.8851, 0.8015, 0.8809], ["O", 0.2309, 0.1506, 0.5515], ["Be", 0.1162, 0.1093, 0.5421], ["O", 0.2624, 0.624, 0.5041], ["O", 0.2405, 0.3316, 0.8013], ["O", 0.7665, 0.4366, 0.7522], ["O", 0.3294, 0.4109, 0.7345], ["Be", 0.4178, 0.5603, 0.6536], ["Be", 0.9404, 0.1685, 0.6287], ["O", 0.1052, 0.4869, 0.8387], ["N", 0.5802, 0.048, 0.7353], ["O", 0.2486, 0.7293, 0.8318], ["Be", 0.3213, 0.1397, 0.8182], ["O", 0.018, 0.8098, 0.5524], ["Mg", 0.028, 0.767, 0.7525], ["Be", 0.8444, 0.6452, 0.6016], ["Be", 0.1501, 0.6223, 0.5246], ["Mg", 0.2935, 0.2571, 0.7499], ["Mg", 0.0886, 0.3452, 0.7828], ["O", 0.4105, 0.2855, 0.5427], ["O", 0.2971, 0.9815, 0.7464], ["Mg", 0.403, 0.1265, 0.5423], ["O", 0.9033, 0.403, 0.9719], ["O", 0.8298, 0.7198, 0.5076], ["O", 0.4459, 0.0785, 0.6672], ["N", 0.7002, 0.8313, 0.7447], ["Be", 0.941, 0.6624, 0.5232], ["Be", 0.2474, 0.0639, 0.5877], ["Mg", 0.9313, 0.4442, 0.7396], ["Mg", 0.9923, 0.9496, 0.9567], ["O", 0.7587, 0.553, 0.6182], ["O", 0.5385, 0.2854, 0.8505], ["O", 0.7654, 0.0007, 0.6191], ["Mg", 0.2928, 0.3916, 0.9113], ["Be", 0.0062, 0.1543, 0.7398], ["Be", 0.0835, 0.3348, 0.6904], ["Mg", 0.4617, 0.107, 0.91], ["N", 0.875, 0.8629, 0.9843], ["O", 0.9616, 0.3601, 0.8805], ["Be", 0.0158, 0.935, 0.556], ["Be", 0.5434, 0.7563, 0.9117], ["N", 0.9647, 0.0034, 0.8302], ["Mg", 0.6857, 0.2267, 0.8362], ["Be", 0.1991, 0.9863, 0.7753], ["O", 0.9499, 0.3654, 0.4942], ["O", 0.634, 0.1845, 0.6673], ["O", 0.7598, 0.4264, 0.5326], ["Be", 0.8574, 0.9764, 0.6552], ["Be", 0.2068, 0.1874, 0.6559], ["O", 0.212, 0.3932, 0.5993], ["O", 0.4743, 0.5437, 0.7036], ["O", 0.1115, 0.8415, 0.8649], ["O", 0.7241, 0.8249, 0.8236], ["Be", 0.0825, 0.3405, 0.9108], ["Be", 0.5919, 0.9096, 0.7319], ["Mg", 0.5583, 0.3458, 0.9088], ["Mg", 0.5014, 0.2984, 0.5924], ["O", 0.4948, 0.8312, 0.7155], ["O", 0.8667, 0.2452, 0.6562], ["Be", 0.564, 0.0918, 0.6878], ["O", 0.0718, 0.5033, 0.7598], ["Mg", 0.2188, 0.7232, 0.6772], ["Be", 0.4787, 0.3446, 0.511], ["Be", 0.0154, 0.8159, 0.8934], ["O", 0.9537, 0.0455, 0.9107], ["O", 0.99, 0.4118, 0.6014], ["Mg", 0.4524, 0.8014, 0.6591], ["Be", 0.3086, 0.3576, 0.628], ["N", 0.5119, 0.8536, 0.7964], ["O", 0.4228, 0.5881, 0.5527], ["Be", 0.8394, 0.0674, 0.8294], ["O", 0.272, 0.8197, 0.577], ["Be", 0.5309, 0.5817, 0.7762], ["Be", 0.7796, 0.5841, 0.6651], ["Be", 0.2294, 0.796, 0.8737], ["O", 0.665, 0.805, 0.9098], ["O", 0.6749, 0.2368, 0.774], ["N", 0.0429, 0.2262, 0.8228], ["Be", 0.6805, 0.6985, 0.736], ["N", 0.3249, 0.4789, 0.8585], ["O", 0.0992, 0.0636, 0.9697], ["Be", 0.0647, 0.1244, 0.9289], ["O", 0.0327, 0.2458, 0.9385], ["O", 0.7822, 0.771, 0.5945], ["Mg", 0.9857, 0.7951, 0.6577], ["O", 0.1489, 0.6437, 0.5716], ["Be", 0.4243, 0.4144, 0.7018], ["O", 0.8903, 0.1152, 0.7234], ["O", 0.6428, 0.6463, 0.7778], ["N", 0.6607, 0.4211, 0.671], ["N", 0.0183, 0.1503, 0.5126], ["Be", 0.9027, 0.2246, 0.7005], ["Mg", 0.7301, 0.1693, 0.6203], ["O", 0.947, 0.5673, 0.8907], ["Mg", 0.813, 0.7758, 0.9383], ["Mg", 0.9954, 0.5272, 0.9453], ["O", 0.7728, 0.1666, 0.5149], ["Be", 0.7443, 0.8729, 0.6277], ["O", 0.5124, 0.4647, 0.7923], ["Mg", 0.2657, 0.0171, 0.874], ["Be", 0.1012, 0.3582, 0.6167], ["Be", 0.8781, 0.0365, 0.5949], ["O", 0.6175, 0.6313, 0.4853], ["Be", 0.4052, 0.1, 0.6218], ["Be", 0.1225, 0.7742, 0.5797], ["O", 0.9011, 0.5938, 0.5606], ["Be", 0.8336, 0.0963, 0.8971], ["Be", 0.1312, 0.2095, 0.8583], ["Be", 0.1422, 0.7178, 0.9418], ["O", 0.6007, 0.3107, 0.5089], ["Be", 0.6978, 0.4681, 0.8708], ["O", 0.6675, 0.005, 0.9561], ["Mg", 0.2106, 0.5957, 0.861], ["Be", 0.6434, 0.1802, 0.5304], ["Mg", 0.9106, 0.4279, 0.5488], ["O", 0.062, 0.8129, 0.938], ["Mg", 0.254, 0.3068, 0.5529], ["O", 0.1086, 0.0067, 0.5722], ["Mg", 0.3534, 0.4459, 0.7943], ["Be", 0.6744, 0.1288, 0.9436], ["Mg", 0.4041, 0.7714, 0.8319], ["O", 0.2276, 0.0589, 0.816], ["Be", 0.6595, 0.7335, 0.6009]]}, "structure_after_r2scan": {"lattice_angstrom": [[12.219, 0.0, 0.0], [0.0, 12.219, 0.0], [0.0, 0.0, 32.992]], "sites_fractional": [["In", 0.0069, 0.0474, 0.4609], ["In", 0.2793, 0.3163, 0.4619], ["In", 0.0088, 0.4868, 0.4592], ["In", 0.2909, 0.7662, 0.4743], ["In", 0.5002, 0.9652, 0.4763], ["In", 0.7634, 0.2988, 0.4808], ["In", 0.5107, 0.5085, 0.4499], ["In", 0.7293, 0.7106, 0.4542], ["As", 0.1349, 0.3834, 0.409], ["As", 0.3771, 0.1265, 0.4281], ["As", 0.1302, 0.8811, 0.4287], ["As", 0.3781, 0.6466, 0.4135], ["As", 0.6439, 0.3717, 0.4162], ["As", 0.8626, 0.1486, 0.4176], ["As", 0.6334, 0.8803, 0.4201], ["As", 0.8803, 0.6123, 0.4128], ["In", 0.9995, 0.2487, 0.3694], ["In", 0.2541, 0.0071, 0.376], ["In", 0.0075, 0.7571, 0.3738], ["In", 0.2606, 0.5142, 0.368], ["In", 0.5001, 0.2432, 0.375], ["In", 0.7583, 0.0082, 0.3712], ["In", 0.5098, 0.762, 0.3695], ["In", 0.7503, 0.4978, 0.3671], ["As", 0.125, 0.125, 0.3241], ["As", 0.375, 0.375, 0.3241], ["As", 0.125, 0.625, 0.3241], ["As", 0.375, 0.875, 0.3241], ["As", 0.625, 0.125, 0.3241], ["As", 0.875, 0.375, 0.3241], ["As", 0.625, 0.625, 0.3241], ["As", 0.875, 0.875, 0.3241], ["In", 0.0, 0.0, 0.2778], ["In", 0.25, 0.25, 0.2778], ["In", 0.0, 0.5, 0.2778], ["In", 0.25, 0.75, 0.2778], ["In", 0.5, 0.0, 0.2778], ["In", 0.75, 0.25, 0.2778], ["In", 0.5, 0.5, 0.2778], ["In", 0.75, 0.75, 0.2778], ["As", 0.125, 0.375, 0.2315], ["As", 0.375, 0.125, 0.2315], ["As", 0.125, 0.875, 0.2315], ["As", 0.375, 0.625, 0.2315], ["As", 0.625, 0.375, 0.2315], ["As", 0.875, 0.125, 0.2315], ["As", 0.625, 0.875, 0.2315], ["As", 0.875, 0.625, 0.2315], ["In", 0.0, 0.25, 0.1852], ["In", 0.25, 0.0, 0.1852], ["In", 0.0, 0.75, 0.1852], ["In", 0.25, 0.5, 0.1852], ["In", 0.5, 0.25, 0.1852], ["In", 0.75, 0.0, 0.1852], ["In", 0.5, 0.75, 0.1852], ["In", 0.75, 0.5, 0.1852], ["As", 0.125, 0.125, 0.1389], ["As", 0.375, 0.375, 0.1389], ["As", 0.125, 0.625, 0.1389], ["As", 0.375, 0.875, 0.1389], ["As", 0.625, 0.125, 0.1389], ["As", 0.875, 0.375, 0.1389], ["As", 0.625, 0.625, 0.1389], ["As", 0.875, 0.875, 0.1389], ["In", 0.0042, 0.9993, 0.0902], ["In", 0.2537, 0.2456, 0.0925], ["In", 0.0028, 0.4957, 0.0946], ["In", 0.2519, 0.7455, 0.0921], ["In", 0.4936, 0.0058, 0.0924], ["In", 0.7475, 0.2519, 0.0908], ["In", 0.5003, 0.4982, 0.0902], ["In", 0.7498, 0.7466, 0.0944], ["As", 0.1185, 0.3633, 0.0477], ["As", 0.3698, 0.1256, 0.0404], ["As", 0.1374, 0.8729, 0.0446], ["As", 0.3566, 0.6052, 0.0414], ["As", 0.6211, 0.3748, 0.039], ["As", 0.8663, 0.1203, 0.0447], ["As", 0.6071, 0.8615, 0.0512], ["As", 0.868, 0.6107, 0.0516], ["In", 0.9831, 0.2556, 0.0], ["In", 0.2433, 0.0059, 0.9903], ["In", 0.9843, 0.748, 0.0099], ["In", 0.2007, 0.4986, 0.9948], ["In", 0.4752, 0.266, 0.9931], ["In", 0.7531, 0.9619, 0.0076], ["In", 0.4679, 0.7576, 0.0047], ["In", 0.7646, 0.4897, 0.9959], ["O", 0.5185, 0.9505, 0.8972], ["Be", 0.2389, 0.8393, 0.623], ["Be", 0.6291, 0.4661, 0.6258], ["N", 0.3773, 0.0038, 0.5868], ["Be", 0.9551, 0.5944, 0.6787], ["N", 0.955, 0.9972, 0.6348], ["Be", 0.5511, 0.3902, 0.8315], ["O", 0.0319, 0.6718, 0.8088], ["O", 0.1699, 0.2925, 0.882], ["O", 0.7589, 0.0142, 0.7897], ["N", 0.3976, 0.4268, 0.4882], ["Be", 0.0416, 0.2667, 0.5037], ["O", 0.1355, 0.4294, 0.9394], ["O", 0.5754, 0.0828, 0.8214], ["N", 0.3671, 0.2201, 0.6253], ["O", 0.5792, 0.4235, 0.5817], ["O", 0.5542, 0.1881, 0.9423], ["O", 0.7988, 0.6035, 0.9514], ["Mg", 0.5194, 0.197, 0.7507], ["Mg", 0.8459, 0.3724, 0.6461], ["Be", 0.9963, 0.9282, 0.7875], ["Be", 0.3479, 0.5274, 0.5164], ["O", 0.0322, 0.6028, 0.5042], ["O", 0.409, 0.3569, 0.9464], ["O", 0.7723, 0.162, 0.9336], ["O", 0.1195, 0.0844, 0.8877], ["Be", 0.4211, 0.5276, 0.8705], ["O", 0.1085, 0.8582, 0.7856], ["Be", 0.3665, 0.8892, 0.5629], ["Be", 0.6477, 0.0752, 0.7768], ["N", 0.8915, 0.8728, 0.7591], ["N", 0.4642, 0.6593, 0.8816], ["O", 0.0881, 0.6219, 0.9771], ["O", 0.3383, 0.6403, 0.6471], ["Be", 0.6485, 0.3452, 0.5515], ["O", 0.3249, 0.8478, 0.8835], ["Be", 0.0121, 0.0212, 0.874], ["Be", 0.8065, 0.8355, 0.7229], ["O", 0.4176, 0.6423, 0.7677], ["Be", 0.7369, 0.7473, 0.8685], ["O", 0.1853, 0.042, 0.6331], ["Be", 0.475, 0.1626, 0.8333], ["N", 0.8072, 0.8295, 0.6741], ["O", 0.6131, 0.7754, 0.6414], ["Mg", 0.7182, 0.575, 0.5353], ["Be", 0.5185, 0.5447, 0.5831], ["O", 0.5983, 0.6461, 0.5685], ["Be", 0.6201, 0.7713, 0.793], ["O", 0.5205, 0.5439, 0.6344], ["Be", 0.3838, 0.1895, 0.6741], ["O", 0.3359, 0.0024, 0.9372], ["Be", 0.6876, 0.7481, 0.6806], ["Mg", 0.5011, 0.698, 0.527], ["O", 0.4748, 0.2743, 0.701], ["O", 0.9408, 0.6458, 0.6337], ["O", 0.8714, 0.1404, 0.5863], ["O", 0.7596, 0.9872, 0.873], ["O", 0.2474, 0.5705, 0.72], ["Mg", 0.5977, 0.9347, 0.8423], ["N", 0.0503, 0.6646, 0.7025], ["Be", 0.0268, 0.5398, 0.8029], ["Be", 0.5949, 0.282, 0.6782], ["Mg", 0.2945, 0.9875, 0.6901], ["N", 0.7172, 0.5992, 0.8684], ["O", 0.2873, 0.841, 0.6656], ["O", 0.8785, 0.9656, 0.5468], ["Be", 0.4542, 0.7665, 0.7586], ["Mg", 0.7475, 0.5283, 0.8044], ["O", 0.7046, 0.3957, 0.9122], ["Mg", 0.9121, 0.6549, 0.848], ["Be", 0.3588, 0.7182, 0.9123], ["Be", 0.1973, 0.3772, 0.8448], ["Be", 0.701, 0.3414, 0.7797], ["O", 0.0519, 0.0489, 0.7678], ["Mg", 0.8152, 0.8231, 0.5471], ["Be", 0.1194, 0.7694, 0.8209], ["Be", 0.5821, 0.5974, 0.8728], ["Be", 0.5766, 0.5298, 0.6825], ["O", 0.2608, 0.1658, 0.6955], ["O", 0.6892, 0.3871, 0.827], ["O", 0.334, 0.4201, 0.6626], ["Be", 0.7695, 0.865, 0.7846], ["Be", 0.0174, 0.0882, 0.8107], ["O", 0.9021, 0.5077, 0.8185], ["O", 0.547, 0.0772, 0.5181], ["Be", 0.078, 0.9707, 0.617], ["O", 0.1076, 0.823, 0.6211], ["Be", 0.8754, 0.1143, 0.5375], ["Mg", 0.0263, 0.5423, 0.6017], ["O", 0.0866, 0.2386, 0.6507], ["Be", 0.3689, 0.5766, 0.732], ["Be", 0.1091, 0.5434, 0.7224], ["N", 0.8638, 0.4976, 0.6864], ["N", 0.9933, 0.265, 0.7283], ["Mg", 0.8321, 0.3076, 0.9244], ["O", 0.8201, 0.1725, 0.8547], ["O", 0.1577, 0.3175, 0.5069], ["Be", 0.8471, 0.0019, 0.7542], ["Be", 0.9266, 0.2455, 0.8525], ["O", 0.3947, 0.1632, 0.7873], ["O", 0.1204, 0.428, 0.6905], ["Be", 0.7368, 0.459, 0.7073], ["Mg", 0.4263, 0.9821, 0.7708], ["Be", 0.4052, 0.8974, 0.9191], ["N", 0.4123, 0.8438, 0.5124], ["O", 0.2288, 0.68, 0.9134], ["N", 0.4378, 0.7828, 0.9458], ["Be", 0.8048, 0.567, 0.906], ["N", 0.6761, 0.6179, 0.698], ["Mg", 0.2979, 0.6428, 0.5896], ["Be", 0.6217, 0.918, 0.9217], ["O", 0.6385, 0.2215, 0.576], ["Be", 0.8604, 0.9069, 0.8639], ["Be", 0.2452, 0.4439, 0.7007], ["O", 0.3751, 0.1196, 0.8618], ["O", 0.5427, 0.4725, 0.8713], ["Be", 0.9647, 0.4583, 0.8602], ["N", 0.8727, 0.7859, 0.8837], ["O", 0.2199, 0.1277, 0.5539], ["Be", 0.1061, 0.0837, 0.5434], ["O", 0.2525, 0.6119, 0.5057], ["O", 0.2221, 0.3085, 0.8032], ["O", 0.7562, 0.4263, 0.7531], ["O", 0.3163, 0.3793, 0.7365], ["Be", 0.4037, 0.5341, 0.6571], ["Be", 0.9307, 0.1353, 0.6299], ["O", 0.0913, 0.4687, 0.8408], ["N", 0.5682, 0.0312, 0.7373], ["O", 0.2367, 0.7144, 0.8334], ["Be", 0.3121, 0.1202, 0.8208], ["O", 0.9874, 0.7807, 0.5515], ["Mg", 0.0165, 0.7484, 0.7547], ["Be", 0.8404, 0.6394, 0.6028], ["Be", 0.1408, 0.6138, 0.5269], ["Mg", 0.2726, 0.2272, 0.7512], ["Mg", 0.0701, 0.3265, 0.7853], ["O", 0.4017, 0.2687, 0.542], ["O", 0.2817, 0.967, 0.7472], ["Mg", 0.4026, 0.1098, 0.5421], ["O", 0.894, 0.3923, 0.9738], ["O", 0.8135, 0.7033, 0.5092], ["O", 0.4358, 0.0599, 0.6693], ["N", 0.6869, 0.8104, 0.7463], ["Be", 0.9348, 0.6627, 0.5286], ["Be", 0.2539, 0.0558, 0.5915], ["Mg", 0.919, 0.4244, 0.7371], ["Mg", 0.9816, 0.9381, 0.9578], ["O", 0.7337, 0.5687, 0.6204], ["O", 0.5261, 0.2723, 0.852], ["O", 0.7516, 0.9733, 0.6188], ["Mg", 0.2813, 0.3765, 0.912], ["Be", 0.9907, 0.1348, 0.7427], ["Be", 0.0714, 0.3109, 0.6918], ["Mg", 0.4524, 0.0932, 0.9119], ["N", 0.864, 0.8525, 0.9853], ["O", 0.9482, 0.3436, 0.8837], ["Be", 0.9923, 0.9093, 0.552], ["Be", 0.5325, 0.7425, 0.9134], ["N", 0.9471, 0.9855, 0.8332], ["Mg", 0.6731, 0.2146, 0.8364], ["Be", 0.189, 0.9659, 0.7787], ["O", 0.9454, 0.3551, 0.4957], ["O", 0.6241, 0.1631, 0.6671], ["O", 0.751, 0.4123, 0.5334], ["Be", 0.8443, 0.9478, 0.654], ["Be", 0.1817, 0.1536, 0.6578], ["O", 0.1982, 0.3688, 0.6016], ["O", 0.4613, 0.5163, 0.706], ["O", 0.0981, 0.8223, 0.8674], ["O", 0.7109, 0.8097, 0.8257], ["Be", 0.072, 0.3251, 0.9122], ["Be", 0.5793, 0.8923, 0.734], ["Mg", 0.5462, 0.3361, 0.9098], ["Mg", 0.494, 0.2827, 0.593], ["O", 0.4813, 0.8153, 0.7169], ["O", 0.8578, 0.2146, 0.6574], ["Be", 0.5538, 0.0738, 0.6895], ["O", 0.0531, 0.4854, 0.7614], ["Mg", 0.2153, 0.6985, 0.6839], ["Be", 0.4711, 0.3311, 0.5113], ["Be", 0.0024, 0.7994, 0.896], ["O", 0.941, 0.0359, 0.9131], ["O", 0.9761, 0.389, 0.6033], ["Mg", 0.4422, 0.7769, 0.6607], ["Be", 0.297, 0.3338, 0.6303], ["N", 0.4987, 0.838, 0.7979], ["O", 0.4096, 0.5692, 0.5551], ["Be", 0.8211, 0.0491, 0.8326], ["O", 0.3007, 0.7994, 0.5843], ["Be", 0.517, 0.5647, 0.7791], ["Be", 0.7688, 0.5742, 0.6663], ["Be", 0.2161, 0.7778, 0.8757], ["O", 0.653, 0.792, 0.9116], ["O", 0.6632, 0.2245, 0.7747], ["N", 0.0253, 0.2085, 0.826], ["Be", 0.6662, 0.677, 0.7404], ["N", 0.3134, 0.4602, 0.8588], ["O", 0.0915, 0.0475, 0.9706], ["Be", 0.0558, 0.1105, 0.9307], ["O", 0.029, 0.2318, 0.9413], ["O", 0.7718, 0.7552, 0.5955], ["Mg", 0.9789, 0.7884, 0.6602], ["O", 0.1363, 0.6347, 0.5745], ["Be", 0.4107, 0.3876, 0.7038], ["O", 0.877, 0.093, 0.7259], ["O", 0.6278, 0.63, 0.7827], ["N", 0.6565, 0.4006, 0.67], ["N", 0.0099, 0.1381, 0.5144], ["Be", 0.8905, 0.1987, 0.7019], ["Mg", 0.7192, 0.1442, 0.6201], ["O", 0.9317, 0.5503, 0.8944], ["Mg", 0.7982, 0.7632, 0.9404], ["Mg", 0.989, 0.5116, 0.9473], ["O", 0.7665, 0.1555, 0.5143], ["Be", 0.7276, 0.8447, 0.6295], ["O", 0.4995, 0.4457, 0.7931], ["Mg", 0.2552, 0.0, 0.8766], ["Be", 0.0865, 0.3319, 0.6181], ["Be", 0.865, 0.0093, 0.5942], ["O", 0.6053, 0.6212, 0.4862], ["Be", 0.4078, 0.086, 0.6233], ["Be", 0.081, 0.7517, 0.5829], ["O", 0.8914, 0.5776, 0.5628], ["Be", 0.82, 0.0855, 0.8996], ["Be", 0.1182, 0.193, 0.8598], ["Be", 0.1328, 0.7031, 0.9434], ["O", 0.5931, 0.2973, 0.5088], ["Be", 0.6844, 0.4573, 0.8722], ["O", 0.6545, 0.9949, 0.9568], ["Mg", 0.1998, 0.5782, 0.8604], ["Be", 0.6378, 0.1666, 0.53], ["Mg", 0.9007, 0.4147, 0.5504], ["O", 0.0506, 0.7977, 0.9409], ["Mg", 0.2454, 0.2831, 0.5555], ["O", 0.0888, 0.9743, 0.5661], ["Mg", 0.3436, 0.4119, 0.7963], ["Be", 0.6623, 0.119, 0.9457], ["Mg", 0.3918, 0.7569, 0.8338], ["O", 0.227, 0.0318, 0.8184], ["Be", 0.6597, 0.6861, 0.6074]]}, "definitions": "The barrier for holes is the channel's valence edge less the insulator's, and that for electrons is the insulator's conduction edge less the channel's. By our own rule, the glass's valence edge passes over one filled level for every 20 anions, which in oxides usually puts it 0.2 to 0.7 eV under the highest, and with nitrogen can put it further. Its conduction edge passes over up to as many empty levels that are spread over fewer than ten atoms.", "run_times": ["r²SCAN and HSE06 on the channel's crystal in our DFT code (8 atoms): 52 s on 16 vCPUs (AMD EPYC).", "melt, quench and vibrations of the glass with PET-MAD, 6 runs (147 atoms): 3,899 to 4,101 s each on 4 vCPUs (AMD EPYC).", "r²SCAN relaxation of the glass in our DFT code, 6 runs (147 atoms): 151 to 404 s each on 16 vCPUs (AMD EPYC, Intel Xeon).", "levels of the glass in our DFT code, once with HSE06 and twice with dielectric-dependent PBE0, 6 runs (147 atoms): 211 to 841 s each on 16 vCPUs (AMD EPYC, Intel Xeon).", "melt and quench of the insulator on the channel with PET-MAD, 10 runs (328 atoms): 1,598 to 2,712 s each on 16 vCPUs (AMD EPYC).", "r²SCAN relaxation of the stack in our DFT code, 10 runs (328 atoms): 395 to 664 s each on 16 vCPUs (AMD EPYC, Intel Xeon)."]}